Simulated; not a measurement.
{"formula": "Ti5Ge3", "space_group": "P6_3/mcm", "property": "relaxed structure and ground state", "method": {"name": "PBE0", "program": "dft", "in_general": "The crystal is relaxed with density functional theory in a plane-wave PAW code, using PBE0, a hybrid functional with a quarter of exact exchange, with spin. DFT starts from a learned potential's guess (PET-MAD or PET-OMat) where that lies near the starting structure, and from the starting structure too where the guess goes far. A few collinear magnetic orders are tried wherever a moment survives, and the relaxation keeps the starting symmetry unless such an order lowers it. All this is at 0 K, for perfectly ordered crystals, without zero-point energy, spin–orbit coupling, a Hubbard U or long-range dispersion forces. Here r²SCAN relaxes each crystal first and searches its magnetic orders. PBE0 then relaxes it again on a coarser k-mesh, and its energy is corrected to the usual mesh by the change that r²SCAN shows between the two. In HSE06, where we tested it, that leaves an error of about 2 meV per atom in an insulator, and up to 20 in a metal. Where both functionals give a crystal no moments and a gap of over 0.15 eV, and r²SCAN shows that the coarser mesh displaces its structure, that is corrected in the same way."}, "notes": ["PBE0 began from r²SCAN's result, and ran on a coarser k-mesh. Its energy is corrected to the usual mesh by the change that r²SCAN shows between the two, which in a metal leaves it uncertain by 5 to 20 meV per atom."], "structure": {"cell": {"a": 7.509, "c": 5.17}, "sites": [["Ti", "4d", "1/3", "2/3", 0], ["Ti", "6g", 0.2505, 0, 0.25], ["Ge", "6g", 0.6097, 0, 0.25]], "relaxed_in": "PBE0", "starting_structure": "a measured one from the Crystallography Open Database", "before_relaxation": {"space_group": "P6_3/mcm", "cell": {"a": 7.537, "c": 5.223}, "sites": [["Ti", "4d", "1/3", "2/3", 0], ["Ti", "6g", 0.23, 0, 0.25], ["Ge", "6g", 0.6, 0, 0.25]]}}, "values": {"volume_Å3_per_atom": 15.78, "density_g_per_cm3": 6.01, "band_gap_eV": 0.0, "magnetic_order": "none"}, "measured": ["Measured at an unlisted temperature: a = 7.537 Å and c = 5.223 Å (Journal of Metals 3, 772, 1951; COD 1539020). The relaxed volume is 1.8% smaller. In the measured cell, the relaxed fractional coordinates put every atom within 0.16 Å of its measured place."], "notes_on_the_results": {"notes": ["Relaxed Ti₅Ge₃: space group P6_3/mcm, 16 atoms in the primitive cell, 15.78 Å³ per atom, 6.01 g/cm³", "Neighbours: Ti1 has 8 Ti (2 at 2.58 and 6 at 3.14 Å) and 6 Ge at 2.65 Å. Ti2 has 5 Ge (2 at 2.57, 1 at 2.70 and 2 at 2.79 Å) and 10 Ti (4 at 3.14, 4 at 3.20 and 2 at 3.26 Å). Ge has 9 Ti at 2.57 to 2.79 Å and 2 Ge at 3.07 Å.", "Formation energy: −0.771 eV per atom, from ω-Ti (space group P6/mmm; PBE0 puts this form 12 meV per atom lower than hcp Ti) and Ge (space group Fd-3m).", "Magnetism: no moments. No lower state with moments came from a search in r²SCAN, or from a start with high spins in PBE0.", "r²SCAN had relaxed the crystal to 16.02 Å³ per atom.", "Band gap (PBE0): none, so it is a metal."]}, "run_times": {"this_calculation": ["r²SCAN single point, 12 runs (16 atoms): from 7 s (80 k-points) to 38 s (175 k-points, spin-polarised, light settings) on 4 vCPUs (AMD EPYC), summing to 3.8 min.", "r²SCAN single point, 3 runs (spin-polarised, light settings): from 9 s (16 atoms, 175 k-points) to 50 s (32 atoms, 100 k-points) on 16 vCPUs (AMD EPYC), summing to 96 s.", "r²SCAN relaxation (16 atoms, 175 k-points, 5 steps): 8 s on 16 vCPUs (AMD EPYC).", "PBE0 single point (16 atoms, 80 k-points): 3.7 min on 16 vCPUs (Intel Xeon).", "PBE0 single point, 2 runs (16 atoms, 80 k-points, spin-polarised): 3.1 to 5.7 min each on 32 vCPUs (AMD EPYC).", "PBE0 relaxation (16 atoms, 80 k-points, 4 steps): 11 min on 16 vCPUs (AMD EPYC).", "Together these used 9.3 vCPU-hours."]}}